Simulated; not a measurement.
{"formula": "PtTi6N4", "space_group": "Cmcm", "property": "orbital make-up of the electronic states", "method": {"name": "r²SCAN, with Löwdin's projections of the states", "program": "our DFT code", "known_error": "In our tests on 61 crystals, our DFT code and VASP agreed within 0.05 eV on a centre and 1 point on a share nine times in ten, but another choice of orbitals often changes a share by 10 to 60% of itself, and typically moves a centre by 0.1 eV, or by 0.3 for an early metal's d and 0.7 for a metal's p."}, "notes": ["Our DFT code projects the states on free atoms' orbitals, made orthogonal by Löwdin's method, and our own script averages over energy, so counts and shares are approximate.", "A shell's centre is the mean energy of the middle 80% of its filled states, over all its element's atoms, and its marks are the means around their 10% and 90% points. Its count includes its share of the bonds, so a formally empty shell has one too.", "What a shell has below the lowest energy that is counted, as in the 2s bands of N, O and F, is left out, so its count can be short.", "Energies are from the Fermi level, and states are counted down to −12 eV. A shell may have gaps between its marks, so its centre is a mean and needn't be a level. Weight in a distant band can pull a mark far out, and the centre too.", "Densities of states are of both spins, and are converged to about 5%, except beside narrow peaks and in dips. Those at the Fermi level are averaged over about 0.1 eV, so beside a steep edge they take in its tail.", "The rest of the states lies in shells that aren't named, such as most elements' outer s, or in no orbital, as between the atoms. Most metals' empty p shells aren't projected on, so their neighbours' counts and shares take in part of that weight.", "These states are calculated without spin–orbit coupling, which would split Pt 5d."], "structure": {"cell": {"a": 3.044, "b": 10.289, "c": 16.014}, "sites": [["Pt", "4c", 0, 0.1637, 0.25], ["Ti", "4a", 0, 0, 0], ["Ti", "4c", 0, 0.8605, 0.25], ["Ti", "8f", 0, 0.2784, 0.0778], ["Ti", "8f", 0, 0.4639, 0.6467], ["N", "8f", 0, 0.0935, 0.6201], ["N", "8f", 0, 0.3626, 0.5391]], "relaxed_in": "r²SCAN", "starting_structure": "a calculated one from the Alexandria database"}, "values": {"filled_shells": {"Pt 5d": {"electrons_per_atom": 8.8, "centre_eV": -4.39, "lower_mark_eV": -5.6, "upper_mark_eV": -2.9}, "Ti 3d": {"electrons_per_atom": 2.6, "centre_eV": -3.09, "lower_mark_eV": -6.2, "upper_mark_eV": -0.4}, "N 2p": {"electrons_per_atom": 4.2, "centre_eV": -5.42, "lower_mark_eV": -6.9, "upper_mark_eV": -4.0}}, "states_at_the_fermi_level_per_eV_per_atom": 0.45, "mean_states_per_eV_per_atom_in_ranges_from_the_fermi_level": {"−1.5 to 0 eV": 0.47, "−0.3 to 0 eV": 0.47, "0 to 0.3 eV": 0.45, "0 to 1.5 eV": 0.67}, "shares_at_the_fermi_level_percent": {"Ti 3d": 81, "Pt 5d": 6, "N 2p": 6, "the rest": 7}, "states_at_the_fermi_level_per_eV_per_atom_of_its_element": {"Pt 5d": 0.3, "Ti 3d": 0.68, "N 2p": 0.072}}, "ground_state": {"method": "r²SCAN", "program": "our DFT code", "energy_above_hull_meV_per_atom": 23, "magnetic_order": "none"}, "notes_on_the_results": {"notes": ["Within 1.5 eV of the Fermi level the density of states, per eV and atom and averaged over about 0.1 eV, is highest (0.99) at +1.15 eV. Within 1.5 eV of the Fermi level it is lowest (0.34) at −0.85 eV."]}, "run_times": {"this_property": ["Our DFT code, r²SCAN single point with density of states (22 atoms, 432 k-points, 1,936-point k-mesh for the density of states): 91 s on 16 vCPUs (AMD EPYC)."]}}